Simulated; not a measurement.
{"formula": "Ca2MnRhO6", "space_group": "C2/m", "property": "plasma frequency and Fermi velocity", "method": {"name": "r²SCAN+U (U = 1.7 eV on Mn)", "program": "The DFT code and BoltzTraP2 26.3.1", "known_error": "In our tests on 28 metals, its plasma frequencies missed the measured ones by 13% in the median and were mostly too high, most of all in the magnets Fe and FeSn, at 1.7 and 2.6 times the measured."}, "notes": ["BoltzTraP2 interpolated the bands from 531 irreducible k-points. The sums over the Fermi surface are at 300 K, without spin–orbit coupling. The plasma frequency is Drude's, unscreened. All electrons are taken to have one mean free path λ, which isn't calculated. Correlations that make electrons heavier are left out.", "These figures depend on the U, and this method can leave a real Mott insulator metallic.", "These are the figures of the magnetic order that is given, and can change much with that order.", "The remaining notes are on the crystal's structure and ground state.", "r²SCAN+U can choose the wrong magnetic order, or give one to a crystal that really has none."], "caution": "The crystal's structure or ground state is in some doubt; see the notes after the results.", "values": {"plasma_frequency_eV": 1.76, "rms_fermi_velocity_1e5_m_per_s": 1.82, "resistivity_times_mean_free_path_1e-16_ohm_m2": 31.5, "lowest_plasma_frequency_eV": 1.59, "highest_plasma_frequency_eV": 1.91, "resistivity_times_mean_free_path_along_best_axis_1e-16_ohm_m2": 29.7, "resistivity_times_mean_free_path_along_worst_axis_1e-16_ohm_m2": 35.0, "spin_polarisation_of_current_percent": -100}, "structure": {"cell": {"a": 9.292, "b": 5.331, "c": 5.415, "beta": 125.81}, "sites": [["Ca", "4i", 0.2504, 0, 0.7383], ["Mn", "2a", 0, 0, 0], ["Rh", "2d", 0, 0.5, 0.5], ["O", "4i", 0.2434, 0, 0.1512], ["O", "8j", 0.0519, 0.2451, 0.296]], "relaxed_in": "r²SCAN+U (U = 1.7 eV on Mn)", "starting_structure": "a calculated one from the Alexandria database"}, "ground_state": {"method": "r²SCAN+U", "program": "dft", "energy_above_hull_meV_per_atom": 61, "magnetic_order": "ferromagnetic"}, "notes_on_the_results": {"notes": ["The plasma frequency is 1.91 eV along b, 1.75 at 20° from the normal to the bc plane and 1.59 at 20° from c, with a root mean square of 1.76.", "The resistivity times λ is 29.7 × 10⁻¹⁶ Ω m² along b, 30.2 at 8° from the normal to the bc plane and 35.0 at 8° from c, with a harmonic mean of 31.5.", "The mean plasma frequency is 0.00 eV for the majority spin and 1.76 eV for the minority spin, which add in squares. In these sums the two spins have 0.00 and 0.39 states per eV and atom. With one relaxation time, the current's spin polarisation is 100%, in favour of the minority spin.", "The remaining notes are on the crystal's structure and ground state.", "Another structure of this formula, one from OQMD in space group P2_1/m, lies 25 meV per atom below the crystal.", "The crystal comes out as a metal with its U, which suits insulators: a U favours moments, and an order of charges or orbitals that would open a gap can be missed.", "The ground state leaves out spin–orbit coupling, which is strong on Rh, and can change or remove the moments, and with them the order and any gap."]}, "run_times": {"this_property": ["r²SCAN+U single point with band energies, 3 runs (10 atoms, 800 k-points, spin-polarised): from 26 s (bands at 205 k-points) to 34 s (bands at 531 k-points) on 16 vCPUs (AMD EPYC), summing to 88 s.", "BoltzTraP2, band interpolation and Boltzmann transport, 2 runs (10 atoms, 6 bands): 5 s (205 irreducible k-points) and 6 s (531 irreducible k-points) on 4 vCPUs (AMD EPYC).", "Together these used 24 vCPU-minutes."]}}